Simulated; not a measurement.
{"formula": "Sc8CAs3Te4", "space_group": "R-3m", "property": "electric field gradients and quadrupole couplings", "method": {"name": "r²SCAN", "program": "dft", "known_error": "In our tests on 74 crystals, 83 quadrupole couplings of various elements lay typically 10% from the measured ones, and within 25% four times in five, though small ones can be far off."}, "notes": ["The gradients are for atoms at rest. Vzz is the tensor's principal value of largest size. A coupling is the size of eQVzz/h, for the isotope's tabulated quadrupole moment Q (Stone, IAEA, INDC(NDS)-0833, 2021). A site's number counts its element's sites in the structure's order.", "Spin–orbit coupling is left out, which can move the gradients at and beside Te. In our tests it moved some heavy elements' by next to nothing, and Bi's in Bi₂Se₃ by over half."], "caution": "Some of these results are doubtful; see the notes after them.", "values": {"sites": {"Sc1": {"Vzz_1e21_V_per_m2": 0.51, "asymmetry": 0.0, "isotope": "45Sc", "quadrupole_coupling_size_MHz": 2.7, "highest_NQR_line_MHz": 0.579}, "Sc2": {"Vzz_1e21_V_per_m2": -0.84, "asymmetry": 0.3, "isotope": "45Sc", "quadrupole_coupling_size_MHz": 4.44, "highest_NQR_line_MHz": 0.943}, "C": {"Vzz_1e21_V_per_m2": 0.1, "asymmetry": 0.0}, "As": {"Vzz_1e21_V_per_m2": -1.21, "asymmetry": 0.81, "Vzz_axis": "at 43° to its shortest bond (to Sc)", "isotope": "75As", "quadrupole_coupling_size_MHz": 9.13, "highest_NQR_line_MHz": 5.04}, "Te1": {"Vzz_1e21_V_per_m2": 3.93, "asymmetry": 0.0}, "Te2": {"Vzz_1e21_V_per_m2": 7.11, "asymmetry": 0.96}}}, "structure": {"cell": {"a": 7.8, "c": 19.876}, "sites": [["Sc", "6c", 0, 0, 0.262], ["Sc", "18h", 0.1509, 0.8491, 0.0664], ["C", "3a", 0, 0, 0], ["As", "9e", 0.5, 0, 0], ["Te", "3b", 0, 0, 0.5], ["Te", "9d", 0.5, 0, 0.5]], "relaxed_in": "r²SCAN", "starting_structure": "a calculated one from the Alexandria database"}, "ground_state": {"method": "r²SCAN", "program": "dft", "energy_above_hull_meV_per_atom": 48, "magnetic_order": "none"}, "notes_on_the_results": {"notes": ["By Löwdin's projections, As's p orbital along the axis of Vzz holds 1.40 electrons, and the two across it 1.39 each on average. These counts move charge from anions to cations, so they compare only between sites with like neighbours, and to about 0.03 electron. In our tests an imbalance of under 0.2 electron followed the gradient poorly.", "At Sc1, Sc2, C, Te1 and Te2, a coarser mesh of k-points may change the gradient by up to a quarter, or by 0.04 × 10²¹ V/m² where it is small.", "Where the asymmetry is near 1, Vzz's sign and axis say little."]}, "run_times": {"this_property": ["r²SCAN single point with electric field gradients, 2 runs (16 atoms): 9 s (320 k-points) and 12 s (8×8×8 k-mesh) on 16 vCPUs (AMD EPYC).", "r²SCAN single point (16 atoms, 9×9×9 k-mesh): 27 s on 16 vCPUs (AMD EPYC).", "Together these used 13 vCPU-minutes."]}}